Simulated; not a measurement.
{"formula": "Ni8Sb", "space_group": "I4/mmm", "property": "orbital make-up of the electronic states", "method": {"name": "r²SCAN, with Löwdin's projections of the states", "program": "our DFT code", "known_error": "In our tests on 61 crystals, our DFT code and VASP agreed within 0.05 eV on a centre and 1 point on a share nine times in ten, but another choice of orbitals often changes a share by 10 to 60% of itself, and typically moves a centre by 0.1 eV, or by 0.3 for an early metal's d and 0.7 for a metal's p."}, "notes": ["Our DFT code projects the states on free atoms' orbitals, made orthogonal by Löwdin's method, and our own script averages over energy, so counts and shares are approximate.", "A shell's centre is the mean energy of the middle 80% of its filled states, over all its element's atoms, and its marks are the means around their 10% and 90% points. Its count includes its share of the bonds, so a formally empty shell has one too.", "Energies are from the Fermi level, and states are counted down to −12 eV, or −17 for Sb 5s and Sb 5p. A shell may have gaps between its marks, so its centre is a mean and needn't be a level. Weight in a distant band can pull a mark far out, and the centre too.", "Densities of states are of both spins, and are converged to about 5%, except beside narrow peaks and in dips. Those at the Fermi level are averaged over about 0.1 eV, so beside a steep edge they take in its tail.", "The rest of the states lies in shells that aren't named, such as most elements' outer s, or in no orbital, as between the atoms. Most metals' empty p shells aren't projected on, so their neighbours' counts and shares take in part of that weight.", "These states are calculated without spin–orbit coupling, which would split Sb 5p.", "The remaining notes are on the crystal's structure and ground state.", "r²SCAN can give a metal moments that are too large, or that the real one lacks, and can choose the wrong order."], "values": {"filled_shells": {"Ni 3d": {"electrons_per_atom": 8.9, "centre_eV": -2.13, "lower_mark_eV": -4.0, "upper_mark_eV": -0.6}, "Sb 5s": {"electrons_per_atom": 1.6, "centre_eV": -11.17, "lower_mark_eV": -12.6, "upper_mark_eV": -4.7}, "Sb 5p": {"electrons_per_atom": 3.6, "centre_eV": -5.53, "lower_mark_eV": -7.7, "upper_mark_eV": -2.2}}, "states_at_the_fermi_level_per_eV_per_atom": 1.07, "mean_states_per_eV_per_atom_in_ranges_from_the_fermi_level": {"−1.5 to 0 eV": 1.89, "−0.3 to 0 eV": 1.07, "0 to 0.3 eV": 1.11, "0 to 1.5 eV": 0.57}, "shares_at_the_fermi_level_percent": {"Ni 3d": 91, "Sb 5p": 2, "Sb 5s": 1, "the rest": 6}, "states_at_the_fermi_level_per_eV_per_atom_of_its_element": {"Ni 3d": 1.09, "Sb 5s": 0.096, "Sb 5p": 0.21}}, "structure": {"cell": {"a": 7.548, "c": 3.608}, "sites": [["Ni", "8h", 0.3278, 0.3278, 0], ["Ni", "8i", 0.3406, 0, 0], ["Sb", "2a", 0, 0, 0]], "relaxed_in": "r²SCAN", "starting_structure": "a calculated one from the Alexandria database"}, "ground_state": {"method": "r²SCAN", "program": "our DFT code", "energy_above_hull_meV_per_atom": 56, "magnetic_order": "ferromagnetic"}, "notes_on_the_results": {"notes": ["Within 1.5 eV of the Fermi level the density of states, per eV and atom and averaged over about 0.1 eV, is highest (2.99) at −1.00 eV. Within 1.5 eV of the Fermi level it is lowest (0.32) at +1.40 eV."]}, "run_times": {"this_property": ["Our DFT code, r²SCAN single point with density of states (9 atoms, 11×11×11 k-mesh, 20×20×20 k-mesh for the density of states, spin-polarised): 97 s on 16 vCPUs (AMD EPYC)."]}}